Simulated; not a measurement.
{"formula": "SrIn2Se4", "space_group": "Fddd", "property": "point defect", "of": {"defect": "Sn on In's site", "site": ["In", "32h", 0.1248, 0.2506, 0.4888]}, "method": {"name": "DD-RSH-CAM supercell at one k-point, with the atoms held where r²SCAN+rVV10 left them after a search in PBEsol, and corrected for its size", "program": "VASP 6.6.1, with our DFT code for the band gap and the permittivities, and pydefect 0.10.1 for the correction", "known_error": "Seventeen donors' levels were 0.19 eV from measured ones on average, but the six deeper than 0.1 eV were 0.4 off and the worst 1.7."}, "notes": ["Charges from +1 to −1 were calculated, in a supercell of 56 atoms whose images lie 12.9 Å apart. There, at one mean-value k-point, away from Γ, VASP relaxed twelve defect structures with PBEsol, and then, with r²SCAN+rVV10, the best at each charge that the defect held. A relaxation stops, often at its first step in the second functional, once it is predicted to gain under 4 meV more in the first or 8 meV in the second, and that gain is counted. One that runs out of steps may have up to 50 meV left. The size correction (after Kumagai and Oba) uses a static permittivity of 8.7 to 11.7 by axis. Of two sites it is on the one that is lowest at a charge of +1, by 0.04 eV in PBEsol. Its other charges were started only there, and on another site its levels may differ.", "VASP then ran DD-RSH-CAM on four of the defect's structures and on the perfect cell, with the atoms held. Those are the states that were stable in r²SCAN or might become so, and the hybrid hasn't tested any other charge. The valence-band top is the perfect cell's highest level, moved by r²SCAN's step from its k-point to the true top, and the gap of 3.0 eV is DD-RSH-CAM's by our DFT code. DD-RSH-CAM's share of exact exchange falls from 100% at short range to 16% at long range, which is the inverse of the crystal's electronic permittivity, and is half way between at 0.4 Å.", "Only the nearest neighbours are listed, so longer bonds may be left out.", "The remaining notes are on the crystal's structure and ground state.", "The gap in r²SCAN+rVV10 is typically 20 to 30% too narrow, by our tests."], "caution": "Some of these results are doubtful; see the notes after them.", "structure": {"origin_choice": 2, "cell": {"a": 13.551, "b": 21.907, "c": 21.977}, "sites": [["Sr", "8a", 0.125, 0.125, 0.125], ["Sr", "8b", 0.125, 0.125, 0.625], ["Sr", "16f", 0.125, 0.3722, 0.125], ["In", "32h", 0.0883, 0.0001, 0.9458], ["In", "32h", 0.1248, 0.2506, 0.4888], ["Se", "32h", 0.0014, 0.0901, 0.4999], ["Se", "32h", 0.0012, 0.3409, 0.2498], ["Se", "32h", 0.0094, 0.0014, 0.1577], ["Se", "32h", 0.0178, 0.2514, 0.5889]], "relaxed_in": "r²SCAN+rVV10", "starting_structure": "a calculated one from the Materials Project"}, "values": {"host_band_gap_eV": 3.02, "stable_charges": [1, 0, -1], "transition_levels": [{"charges": "+1/0", "above_valence_band_eV": 2.27, "below_conduction_band_eV": 0.74}, {"charges": "0/-1", "above_valence_band_eV": 2.38, "below_conduction_band_eV": 0.63}]}, "ground_state": {"method": "r²SCAN+rVV10", "program": "our DFT code", "energy_above_hull_meV_per_atom": 0, "magnetic_order": "none"}, "notes_on_the_results": {"notes": ["As the Fermi level rises through the gap, the defect's charge goes from +1 to 0, then −1. (+1/0) lies 2.27 eV above the valence-band top and 0.74 eV below the conduction-band bottom. (0/−1) lies 2.38 eV above the valence-band top and 0.63 eV below the conduction-band bottom.", "Counting from the valence-band top, the study from r²SCAN+rVV10's energies, in HSE06's gap of 2.6 eV, has (+1/0) at 1.58 eV; (0/−1) unsettled at 2.25 eV. That puts (+1/0) 0.97 eV below HSE06's conduction-band bottom. That study's energy at a charge of 0 isn't plain r²SCAN's, whose self-interaction tends to spread a carrier. The trapped electron's energy is taken from its orbital, as calculated in the same structure without that carrier. Not all of that study's levels are settled.", "At a charge of +1, it has 4 Se at 2.52 to 2.58 Å, where In had 4 Se at 2.55 to 2.63 Å. At a charge of 0, with one unpaired electron and 82% of the atoms' spin on one Sn and three Se, it has 4 Se at 2.67 to 2.73 Å, where In had 4 Se at 2.55 to 2.63 Å. At a charge of −1, it has 4 Se at 2.81 to 2.89 Å and 1 In at 3.40 Å, where In had 4 Se at 2.55 to 2.63 Å and 1 In at 3.43 Å, and lies 0.3 Å off the site.", "With self-interaction taken out, the study in r²SCAN traps an electron 0.97 eV from the conduction-band bottom, at a charge of 0. Methods can differ by half an eV or more on such a carrier, even on one structure.", "The charge 0 is stable by only 0.05 eV, which is within this method's error, so it may not be stable at all."]}, "run_times": {"this_property": ["Our DFT code, r²SCAN DFPT permittivity and Born charges with their ground state (56 atoms, 16 k-points, further k-points of its own for the field's response): 18 s on one H100 GPU.", "Our DFT code, RPA@r²SCAN dielectric matrix at one q-point with its ground state (56 atoms, 1 k-point, 6,804 empty bands, 100 eV screening cutoff): 13 min on 16 vCPUs (AMD EPYC).", "Our DFT code, DD-RSH-CAM single point (56 atoms, 4 k-points): 8.1 min on 32 vCPUs (AMD EPYC).", "Our DFT code, DD-RSH-CAM's screened stand-in single point with band energies (56 atoms, 4 k-points, bands at 2 k-points): 33 min on 32 vCPUs (Intel Xeon).", "Our DFT code, r²SCAN single point, 2 runs (56 atoms): 53 s (2×2×2 k-mesh) and 74 s (3×3×3 k-mesh) on 4 vCPUs (Intel Xeon 6975P-C).", "Our DFT code, r²SCAN single point with band energies, 3 runs (56 atoms): from 82 s (3×3×3 k-mesh, bands at 4 k-points) to 6.0 min (2×2×2 k-mesh, bands at 12 k-points) on 4 vCPUs, summing to 11 min.", "Our DFT code, HSE06 single point with band energies (56 atoms, 4 k-points, bands at 2 k-points): 10 min on 32 vCPUs (AMD EPYC).", "Our DFT code, r²SCAN DFPT Γ-point phonons, permittivity and Born charges with their ground state (56 atoms, 16 k-points, further k-points of its own for the field's response): 14 min on 16 vCPUs (AMD EPYC).", "pydefect, finite-size charge corrections, 18 runs: 2 to 3 s each on 4 vCPUs (Intel Xeon), summing to 37 s.", "Its runs, timed or not, include those on the perfect crystal, and the semilocal search for the defect's structures."]}}